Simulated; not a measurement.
{"formula": "KScO2", "space_group": "R-3m", "property": "orbital make-up of the electronic states", "method": {"name": "r²SCAN, with Löwdin's projections of the states", "program": "our DFT code", "known_error": "In our tests on 61 crystals, our DFT code and VASP agreed within 0.05 eV on a centre and 1 point on a share nine times in ten, but another choice of orbitals often changes a share by 10 to 60% of itself, and typically moves a centre by 0.1 eV, or by 0.3 for an early metal's d and 0.7 for a metal's p."}, "notes": ["Our DFT code projects the states on free atoms' orbitals, made orthogonal by Löwdin's method, and our own script averages over energy, so counts and shares are approximate.", "A shell's centre is the mean energy of the middle 80% of its filled states, over all its element's atoms, and its marks are the means around their 10% and 90% points. Its count includes its share of the bonds, so a formally empty shell has one too.", "What a shell has below the lowest energy that is counted, as in the 2s bands of N, O and F, is left out, so its count can be short.", "Energies are from the valence-band top, and states are counted down to −12 eV, or −17 for K 3p. A shell may have gaps between its marks, so its centre is a mean and needn't be a level. Weight in a distant band can pull a mark far out, and the centre too.", "The shares of the highest filled and the lowest empty state are means over any states that are degenerate with them. Those within 0.3 eV can differ, since a flatter band nearby can outweigh that state.", "The rest of the states lies in shells that aren't named, such as most elements' outer s, or in no orbital, as between the atoms. Most metals' empty p shells aren't projected on, so their neighbours' counts and shares take in part of that weight.", "The d shell of Sc is wide enough to take in part of the neighbours' states, so its weight in the filled states can be too high.", "The remaining notes are on the crystal's structure and ground state.", "The gap in r²SCAN is typically 20 to 30% too narrow, by our tests."], "values": {"filled_shells": {"K 3p": {"electrons_per_atom": 6.0, "centre_eV": -12.38, "lower_mark_eV": -13.0, "upper_mark_eV": -12.1}, "Sc 3d": {"electrons_per_atom": 1.2, "centre_eV": -1.88, "lower_mark_eV": -2.7, "upper_mark_eV": -1.0}, "O 2p": {"electrons_per_atom": 5.1, "centre_eV": -1.41, "lower_mark_eV": -2.5, "upper_mark_eV": -0.4}}, "shares_within_0.3_eV_of_the_valence_band_top_percent": {"O 2p": 96, "Sc 3d": 1, "the rest": 3}, "shares_within_0.3_eV_of_the_conduction_band_bottom_percent": {"Sc 3d": 69, "O 2p": 7, "the rest": 25}, "shares_of_the_highest_filled_state_percent": {"O 2p": 98, "the rest": 2}, "shares_of_the_lowest_empty_state_percent": {"Sc 3d": 67, "O 2p": 6, "the rest": 27}}, "structure": {"cell": {"a": 3.213, "c": 18.314}, "sites": [["K", "3a", 0, 0, 0], ["Sc", "3b", 0, 0, 0.5], ["O", "6c", 0, 0, 0.226]], "relaxed_in": "r²SCAN", "starting_structure": "a calculated one from the Materials Project"}, "ground_state": {"method": "r²SCAN", "program": "our DFT code", "energy_above_hull_meV_per_atom": 0, "magnetic_order": "none"}, "notes_on_the_results": {"notes": ["The highest energy at which K 3p holds most of the states is −11.88 eV, and the next band begins 8.60 eV above that."]}, "run_times": {"this_property": ["Our DFT code, r²SCAN single point with density of states (4 atoms, 9×9×9 k-mesh, 20×20×20 k-mesh for the density of states): 21 s on 4 vCPUs (AMD EPYC)."]}}